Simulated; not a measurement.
{"formula": "Cr2S3", "space_group": "P-3", "property": "band gap", "method": {"name": "HSE06, without phonons or spin–orbit coupling", "program": "dft", "known_error": "In our tests on 44 magnetic insulators of 3d metals, HSE06 missed the measured gap, mostly an edge of absorption, by 0.7 eV on average, and was usually too wide."}, "notes": ["HSE06 can open a false gap in a magnetic chalcogenide, pnictide or intermetallic compound of V, Cr, Fe, Co or Ni that is really a metal, or make a real gap far too wide: in one of our tests three times the measured one.", "The remaining notes are on the crystal's structure and ground state.", "r²SCAN can choose the wrong magnetic order, or give one to a crystal that really has none."], "caution": "The crystal's structure or ground state is in some doubt; see the notes after the results.", "values": {"band_gap_eV": 1.38, "gap_type": "direct", "valence_top_at": "Γ", "conduction_bottom_at": "Γ", "least_direct_gap_eV": 1.38}, "measured": ["Measured on Cr2S3 (phase not stated): band gap 0.9 eV (n-type).", "Measured on Cr2S3 (R-3): band gap 0.98 eV (powder, UV-Vis absorption)."], "structure": {"cell": {"a": 5.953, "c": 11.266}, "sites": [["Cr", "1a", 0, 0, 0], ["Cr", "1b", 0, 0, 0.5], ["Cr", "2d", "1/3", "2/3", 0.0092], ["Cr", "2d", "1/3", "2/3", 0.4838], ["Cr", "2d", "1/3", "2/3", 0.753], ["S", "6g", 0.0119, 0.3409, 0.8805], ["S", "6g", 0.0197, 0.6747, 0.6191]], "relaxed_in": "r²SCAN", "starting_structure": "a calculated one from the Materials Project"}, "ground_state": {"method": "r²SCAN", "program": "dft", "energy_above_hull_meV_per_atom": 0, "band_gap_eV": 0.83, "magnetic_order": "ferrimagnetic", "kind_of_order_is_decided_in_this_method": false}, "notes_on_the_results": {"notes": ["Both edges belong to the majority spin.", "The remaining notes are on the crystal's structure and ground state.", "The crystal's relaxation began in space group P3 with 20 atoms in the primitive cell, and ended within 0.03 Å of the higher symmetry of space group P-3.", "The magnetic order is undecided, since the lowest states are too close to rank with confidence.", "Against the structure on which the magnetic orders were first compared, the lowest one's relaxation strains the crystal by up to 1.1% and shifts atoms by up to 0.08 Å."]}, "run_times": {"this_property": ["HSE06 single point with band energies (20 atoms, 32 k-points, bands at 2 k-points, spin-polarised): 3.0 min on 16 vCPUs (Intel Xeon)."]}}